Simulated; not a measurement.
{"formula": "Ni5Pt", "space_group": "P-62m", "property": "Bader charges", "method": {"name": "r²SCAN, with Bader's analysis of the density", "program": "our DFT code", "known_error": "In our tests on over 100 crystals, our DFT code's and VASP's mean charges of an element differed by 0.01 e in the median, and by about 0.3 e at most, in perchlorates, where our DFT code's match a calculation with all the electrons."}, "notes": ["A Bader charge is not an oxidation state: in a salt it's usually smaller, and in an alloy it also counts how the atoms share the space.", "Our own script averages the atoms' charges, and gives any maximum of the density on a bond between two like atoms of a non-metal or metalloid to those atoms.", "Electrons between the atoms, as in an electride, count as an atom's unless the density has a maximum there.", "The values leave out spin–orbit coupling.", "The remaining notes are on the crystal's structure and ground state.", "r²SCAN can give a metal moments that are too large, or that the real one lacks, and can choose the wrong order."], "caution": "The crystal's structure or ground state is in some doubt; see the notes after the results.", "values": {"mean_charges_e": {"Ni": 0.13, "Pt": -0.67}, "mean_basin_volumes_Å3": {"Ni": 10.5, "Pt": 16.4}}, "structure": {"cell": {"a": 4.369, "c": 4.164}, "sites": [["Ni", "2c", "1/3", "2/3", 0], ["Ni", "3g", 0.3444, 0, 0.5], ["Pt", "1a", 0, 0, 0]], "relaxed_in": "r²SCAN", "starting_structure": "a calculated one from the Alexandria database"}, "ground_state": {"method": "r²SCAN", "program": "our DFT code", "energy_above_hull_meV_per_atom": 57, "magnetic_order": "ferromagnetic"}, "notes_on_the_results": {"notes": ["The remaining notes are on the crystal's structure and ground state.", "Another structure of this formula, one from Alexandria in space group Cmmm, lies 49 meV per atom below the crystal."]}, "run_times": {"this_property": ["Our DFT code, r²SCAN single point with Bader charges (6 atoms, 12×12×12 k-mesh, spin-polarised): 3.9 min on 4 vCPUs (Intel Xeon)."]}}